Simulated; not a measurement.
{"formula": "Tl3PS4", "space_group": "Pnma", "property": "the gap and the moments in a hybrid functional", "method": {"name": "a hybrid functional, starting from the crystal as relaxed in r²SCAN+rVV10", "program": "dft", "settings": {"hybrid": "B3LYP"}, "run_in": "B3LYP", "as_run": ["The DFT code calculated the crystal as relaxed in r²SCAN+rVV10, with no atom moved, in B3LYP, which has 20% exact exchange at every range, with parameters fitted to molecules."], "in_general": "Bands and any moments are made self-consistent in the hybrid from the ground state's magnetic order, with atoms held and without spin–orbit coupling. The less a crystal screens, the more exact exchange it needs. In our tests against 125 nonmagnetic solids' measured gaps, HSE06 was mostly nearer where PBE0 gave under 5 eV, which averaged 0.5 too wide. PBE0 was nearer above. Beyond 6.5 eV both fell short. The DFT code gives the levels and the moments, and our own scripts find the band edges among them.", "caveats": ["Spin–orbit coupling, which is left out, may narrow this gap. In our tests on 202 insulators with thallium, pooled over methods from PBE and r²SCAN to hybrids and G₀W₀, it took 0.15 eV off the gap in the median, and up to 1.0."]}, "notes": ["The DFT code calculated the crystal as relaxed in r²SCAN+rVV10, with no atom moved, in B3LYP, which has 20% exact exchange at every range, with parameters fitted to molecules."], "values": {"band_gap_by_B3LYP_in_eV": 3.1}, "structure": {"cell": {"a": 8.758, "b": 10.754, "c": 8.992}, "sites": [["Tl", "4c", 0.1172, 0.25, 0.1114], ["Tl", "8d", 0.0571, 0.5474, 0.3029], ["P", "4c", 0.2222, 0.25, 0.5284], ["S", "4c", 0.0068, 0.25, 0.4396], ["S", "4c", 0.2003, 0.25, 0.7576], ["S", "8d", 0.161, 0.5939, 0.9659]], "relaxed_in": "r²SCAN+rVV10", "starting_structure": "a measured one from the Crystallography Open Database"}, "notes_on_the_results": {"notes": ["Band gap (B3LYP): 3.10 eV, direct, at a point near k = (0, 0, 0.17). Spin–orbit coupling, which is left out, may narrow this gap. In our tests on 202 insulators with thallium, pooled over methods from PBE and r²SCAN to hybrids and G₀W₀, it took 0.15 eV off the gap in the median, and up to 1.0. r²SCAN+rVV10's own gap is 2.20 eV, and direct. Here k is in the reciprocal axes of the conventional cell."]}, "run_times": {"this_calculation": ["B3LYP single point with band energies (32 atoms, 8 k-points, bands at 7 k-points): 63 s on 32 vCPUs (Intel Xeon)."]}}